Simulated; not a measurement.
{"formula": "Pr4CoBr5", "space_group": "C2/m", "property": "magnetic ground state among collinear orders", "method": {"name": "r²SCAN+rVV10", "program": "our DFT code", "known_error": "On oxides and halides that come out as metals without a U in our tests, it told rightly whether a magnet has a net moment or is an antiferromagnet in 25 of 44, and gave moments to 32 of 38 that have no magnetic order. Its competing phases and elements may have used any of our builds. Put on one zero, their energies agreed within 0.13 meV per atom in nine of ten, but about one magnetic run in fifty ended in another state."}, "notes": ["The moments are spins alone, and a site's is that within a sphere whose radius is about 0.4 of its atom's shortest bond.", "A label such as Pr1 counts that element's sites, in the structure's order.", "Pr is calculated as trivalent, with its 4f electrons held in the core, so their moment and levels are left out. Its PAW file is pslibrary's, regenerated with an added f projector that was set by agreement with VASP.", "Plain r²SCAN's moments in the antiferromagnetic metals that we tested were about right where the measured ones are large, but 1 to 2 μB too high where those are about 2 μB or less. Plain r²SCAN also gives moments, small or large, to many metals that have no magnetic order.", "Without a U, r²SCAN+rVV10 can turn an insulating oxide or halide with moments into a metal."], "caution": "Some of these results are doubtful; see the notes after them.", "values": {"magnetic_order_without_4f_moments": "antiferromagnetic", "kind_of_order_is_decided_in_this_method": true, "net_moment_without_4f_moments_μB_per_formula_unit": 0.0, "site_moments_without_4f_moments_μB": {"Pr1": [0.16, -0.16], "Co": [1.05, -1.05]}, "list_of_orders": [{"order": "the ground state's order (spins opposed in all of the Co–Co pairs at 4.02 Å and all at 8.58 Å)", "energy_meV_per_magnetic_atom": -126}, {"order": "spins opposed in all of the Co–Co pairs at 4.02 Å and half at 8.58 Å", "energy_meV_per_magnetic_atom": -124}, {"order": "spins opposed in all of the Co–Co pairs at 4.02 Å and none at 8.58 Å", "energy_meV_per_magnetic_atom": -122}, {"order": "no moments", "energy_meV_per_magnetic_atom": 0}]}, "structure": {"cell": {"a": 18.845, "b": 4.049, "c": 8.608, "beta": 105.71}, "sites": [["Pr", "4i", 0.1523, 0, 0.0925], ["Pr", "4i", 0.501, 0, 0.2194], ["Co", "2a", 0, 0, 0], ["Br", "2c", 0, 0, 0.5], ["Br", "4i", 0.3284, 0, 0.1631], ["Br", "4i", 0.3298, 0, 0.6408]], "relaxed_in": "r²SCAN+rVV10", "starting_structure": "a calculated one from the Alexandria database"}, "ground_state": {"method": "r²SCAN+rVV10", "program": "our DFT code", "energy_above_hull_meV_per_atom": 4}, "notes_on_the_results": {"notes": ["By their coarse meshes of k-points, the list's energies can be several meV off.", "Spins are opposed in all of the Co–Co pairs at 4.05 Å. The spins form alternating (1 1 −1) layers, 3.7 Å apart.", "This is the lowest state found from 13 collinear starts. The list's distances and energies, per Co, are from rougher runs with fewer k-points, on the structure relaxed from parallel spins. With the two compared states relaxed and with the full k-points, this state lies 147 meV per Co below the state without moments.", "In its magnetic order, a distortion shifts atoms by up to 0.01 Å, which is averaged out in the structure that is given."]}}